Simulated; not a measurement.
{"formula": "CrFe", "space_group": "P4/nmm", "property": "plasma frequency and Fermi velocity", "method": {"name": "r²SCAN", "program": "The DFT code and BoltzTraP2 26.3.1", "known_error": "In our tests on 28 metals, its plasma frequencies missed the measured ones by 13% in the median and were mostly too high, most of all in the magnets Fe and FeSn, at 1.7 and 2.6 times the measured."}, "notes": ["BoltzTraP2 interpolated the bands from 12355 irreducible k-points. The sums over the Fermi surface are at 300 K, without spin–orbit coupling. The plasma frequency is Drude's, unscreened. All electrons are taken to have one mean free path λ, which isn't calculated. Correlations that make electrons heavier are left out.", "These are the figures of the magnetic order that is given, and can change much with that order.", "The remaining notes are on the crystal's structure and ground state.", "r²SCAN puts the magnetic metals Cr, Fe and Co too low in energy beside many of their compounds, so one that has been made can seem unstable, most of all where that element is among its competing phases.", "r²SCAN can give a metal moments that are too large, or that the real one lacks, and can choose the wrong order."], "values": {"plasma_frequency_eV": 3.14, "rms_fermi_velocity_1e5_m_per_s": 2.45, "resistivity_times_mean_free_path_1e-16_ohm_m2": 14.5, "lowest_plasma_frequency_eV": 0.57, "highest_plasma_frequency_eV": 3.82, "resistivity_times_mean_free_path_along_best_axis_1e-16_ohm_m2": 9.81, "resistivity_times_mean_free_path_along_worst_axis_1e-16_ohm_m2": 314}, "structure": {"origin_choice": 2, "cell": {"a": 2.922, "c": 5.789}, "sites": [["Cr", "2c", 0.25, 0.25, 0.1263], ["Fe", "2c", 0.25, 0.25, 0.6164]], "relaxed_in": "r²SCAN", "starting_structure": "a calculated one from the Alexandria database"}, "ground_state": {"method": "r²SCAN", "program": "dft", "energy_above_hull_meV_per_atom": 152, "magnetic_order": "antiferromagnetic"}, "notes_on_the_results": {"notes": ["The plasma frequency is 3.82 eV in the ab plane and 0.57 along c, with a root mean square of 3.14. On their own k-mesh, these sums have 0.78 states per eV and atom at the Fermi level.", "The resistivity times λ is 9.81 × 10⁻¹⁶ Ω m² in the ab plane and 314 along c, with a harmonic mean of 14.5.", "The remaining notes are on the crystal's structure and ground state.", "The crystal's relaxation began in space group P2_1/m with 4 atoms in the primitive cell, and ended within 0.03 Å of the higher symmetry of space group P4/nmm."]}, "run_times": {"this_property": ["r²SCAN single point with band energies, 34 runs (8 atoms, 864 k-points, spin-polarised): from 12 s (bands at 608 k-points) to 74 s (bands at 686 k-points) on 16 vCPUs, summing to 20 min.", "BoltzTraP2, band interpolation and Boltzmann transport, 3 runs (8 atoms, 10 bands): from 5 s (202 irreducible k-points) to 11 s (1,496 irreducible k-points) on 4 vCPUs (AMD EPYC), summing to 23 s.", "BoltzTraP2, band interpolation and Boltzmann transport, 2 runs (8 atoms, 10 bands): 44 s (4,258 irreducible k-points) and 7.8 min (12,355 irreducible k-points) on 32 vCPUs (Intel Xeon).", "Together these used 9.9 vCPU-hours."]}}